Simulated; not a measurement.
{"material": "amorphous Sr₀.₈Zr₀.₂O₁.₂ on GaN", "family": "amorphous insulators on GaN and silicon carbide", "design": {"channel": "GaN", "host": "Sr", "guest": "Zr", "share": 0.2, "nitrogen": 0}, "what": "one periodic stack of amorphous Sr₀.₈Zr₀.₂O₁.₂ and GaN(0001), with two interfaces", "formula": "Ga120Sr40Zr10H18N120O69", "method": "Quenched from the melt with the learned potential PET-MAD, and partly relaxed in r²SCAN with the channel's inner planes held. The barriers use this stack's line-up, HSE06 edges for the channel, and dielectric-dependent PBE0 edges for the vibrating glass. The channel is two mirrored halves, whose backs are capped with hydrogen and face each other across a gap.", "check_against_measurements": {"summary": "Barriers for holes were compared with 18 photoemission values from three groups, mostly of simple oxides on GaN. A change of insulator within one group's values was 0.63 eV off, against 1.03 eV for predicting no change, but among the metal oxides alone it was hardly better than predicting no change. Barriers for electrons failed the same check (1.6 eV off, no better than no change), and oxynitrides, the interface's own dipole and the other properties are unchecked.", "properties": {"barrier for holes": {"bar": "missed, with an error in a change of 0.63 eV, where 0.5 was allowed and predicting no change gives 1.03", "least_change_taken_as_resolved": "0.65 eV"}}, "failed": {"barrier for electrons": "an error in a change of 1.63 eV, against a bar of 0.50 and 1.60 for predicting no change"}}, "known_limit": "Against 12 measured cases on GaN and SiC, ten of this method's conduction edges were within about 0.8 eV, as often high as low. MgO's was about 3 eV too low, and that of an oxide of Al and Ti 1.5 eV too high. So a change in the barrier for electrons between insulators was no better than predicting none.", "caveats": ["By our own rule, a cell is partly crystallised if its cations' strongest Bragg peak is over half a perfect crystal's. Glassy ones have 0.15 to 0.4 of it, and some lie between.", "The hybrid's gaps of these glasses can miss those of real films by about 2 eV either way. Silica's is 9.9 eV against a measured 8.9 (Afanas'ev and Stesmans, 2000), and MgO's barriers on GaN are 2.3 eV for holes and 0.1 for electrons, against a measured 1.2 and 2.8 (Supardan and colleagues, 2019)."], "quench_ps": 13.8, "partly_crystallised": false, "strongest_bragg_peak_of_the_cations": 0.263, "barriers_ev": {"electrons": 1.184, "holes": 0.456}, "r2scan_gap_at_one_k_point_ev": 1.917, "largest_force_left_ev_angstrom": 0.159, "structure_from_learned_potential": {"lattice_angstrom": [[9.567, 5.524, 0.0], [-9.567, 5.524, 0.0], [0.0, 0.0, 52.987]], "sites_fractional": [["Ga", 0.0076, 0.5224, 0.53], ["Ga", 0.1688, 0.8305, 0.5359], ["Ga", 0.9991, 0.9862, 0.5313], ["Ga", 0.1599, 0.3304, 0.5345], ["Ga", 0.3355, 0.6667, 0.5308], ["Ga", 0.334, 0.1685, 0.5205], ["Ga", 0.4942, 0.498, 0.5315], ["Ga", 0.673, 0.8397, 0.5301], ["Ga", 0.4962, 0.9973, 0.5174], ["Ga", 0.6619, 0.3249, 0.5293], ["Ga", 0.8198, 0.6563, 0.5328], ["Ga", 0.8342, 0.1685, 0.5291], ["N", 0.1783, 0.6783, 0.5173], ["N", 0.3284, 0.9982, 0.5158], ["N", 0.163, 0.1636, 0.5186], ["N", 0.3265, 0.4937, 0.519], ["N", 0.5029, 0.8329, 0.5164], ["N", 0.5017, 0.3363, 0.5166], ["N", 0.66, 0.6657, 0.5181], ["N", 0.8419, 0.0036, 0.5174], ["N", 0.6655, 0.1651, 0.5153], ["N", 0.8263, 0.4947, 0.5182], ["N", 0.9972, 0.819, 0.5193], ["N", 0.0017, 0.343, 0.5193], ["Ga", 0.1687, 0.669, 0.4811], ["Ga", 0.3284, 0.997, 0.4784], ["Ga", 0.1617, 0.1666, 0.4806], ["Ga", 0.3317, 0.4982, 0.4819], ["Ga", 0.5004, 0.8281, 0.4794], ["Ga", 0.5032, 0.3371, 0.4795], ["Ga", 0.6666, 0.6664, 0.4814], ["Ga", 0.8345, 0.0001, 0.4809], ["Ga", 0.6707, 0.1704, 0.4787], ["Ga", 0.8336, 0.5008, 0.4812], ["Ga", 0.9996, 0.8301, 0.4822], ["Ga", 0.0018, 0.3363, 0.4819], ["N", 0.0, 0.5, 0.4684], ["N", 0.1667, 0.8333, 0.4684], ["N", 0.0, 0.0, 0.4684], ["N", 0.1667, 0.3333, 0.4684], ["N", 0.3333, 0.6667, 0.4684], ["N", 0.3333, 0.1667, 0.4684], ["N", 0.5, 0.5, 0.4684], ["N", 0.6667, 0.8333, 0.4684], ["N", 0.5, 0.0, 0.4684], ["N", 0.6667, 0.3333, 0.4684], ["N", 0.8333, 0.6667, 0.4684], ["N", 0.8333, 0.1667, 0.4684], ["Ga", 0.0, 0.5, 0.4315], ["Ga", 0.1667, 0.8333, 0.4315], ["Ga", 0.0, 0.0, 0.4315], ["Ga", 0.1667, 0.3333, 0.4315], ["Ga", 0.3333, 0.6667, 0.4315], ["Ga", 0.3333, 0.1667, 0.4315], ["Ga", 0.5, 0.5, 0.4315], ["Ga", 0.6667, 0.8333, 0.4315], ["Ga", 0.5, 0.0, 0.4315], ["Ga", 0.6667, 0.3333, 0.4315], ["Ga", 0.8333, 0.6667, 0.4315], ["Ga", 0.8333, 0.1667, 0.4315], ["N", 0.1667, 0.6667, 0.4194], ["N", 0.3333, 1.0, 0.4194], ["N", 0.1667, 0.1667, 0.4194], ["N", 0.3333, 0.5, 0.4194], ["N", 0.5, 0.8333, 0.4194], ["N", 0.5, 0.3333, 0.4194], ["N", 0.6667, 0.6667, 0.4194], ["N", 0.8333, 1.0, 0.4194], ["N", 0.6667, 0.1667, 0.4194], ["N", 0.8333, 0.5, 0.4194], ["N", 0.0, 0.8333, 0.4194], ["N", 1.0, 0.3333, 0.4194], ["Ga", 0.1667, 0.6667, 0.3825], ["Ga", 0.3333, 1.0, 0.3825], ["Ga", 0.1667, 0.1667, 0.3825], ["Ga", 0.3333, 0.5, 0.3825], ["Ga", 0.5, 0.8333, 0.3825], ["Ga", 0.5, 0.3333, 0.3825], ["Ga", 0.6667, 0.6667, 0.3825], ["Ga", 0.8333, 1.0, 0.3825], ["Ga", 0.6667, 0.1667, 0.3825], ["Ga", 0.8333, 0.5, 0.3825], ["Ga", 0.0, 0.8333, 0.3825], ["Ga", 1.0, 0.3333, 0.3825], ["N", 0.0, 0.5, 0.3704], ["N", 0.1667, 0.8333, 0.3704], ["N", 0.0, 0.0, 0.3704], ["N", 0.1667, 0.3333, 0.3704], ["N", 0.3333, 0.6667, 0.3704], ["N", 0.3333, 0.1667, 0.3704], ["N", 0.5, 0.5, 0.3704], ["N", 0.6667, 0.8333, 0.3704], ["N", 0.5, 0.0, 0.3704], ["N", 0.6667, 0.3333, 0.3704], ["N", 0.8333, 0.6667, 0.3704], ["N", 0.8333, 0.1667, 0.3704], ["Ga", 0.0, 0.5, 0.3335], ["Ga", 0.1667, 0.8333, 0.3335], ["Ga", 0.0, 0.0, 0.3335], ["Ga", 0.1667, 0.3333, 0.3335], ["Ga", 0.3333, 0.6667, 0.3335], ["Ga", 0.3333, 0.1667, 0.3335], ["Ga", 0.5, 0.5, 0.3335], ["Ga", 0.6667, 0.8333, 0.3335], ["Ga", 0.5, 0.0, 0.3335], ["Ga", 0.6667, 0.3333, 0.3335], ["Ga", 0.8333, 0.6667, 0.3335], ["Ga", 0.8333, 0.1667, 0.3335], ["N", 0.1667, 0.6667, 0.3214], ["N", 0.3333, 1.0, 0.3214], ["N", 0.1667, 0.1667, 0.3214], ["N", 0.3333, 0.5, 0.3214], ["N", 0.5, 0.8333, 0.3214], ["N", 0.5, 0.3333, 0.3214], ["N", 0.6667, 0.6667, 0.3214], ["N", 0.8333, 1.0, 0.3214], ["N", 0.6667, 0.1667, 0.3214], ["N", 0.8333, 0.5, 0.3214], ["N", 0.0, 0.8333, 0.3214], ["N", 1.0, 0.3333, 0.3214], ["H", 0.3333, 1.0, 0.3021], ["H", 0.1667, 0.1667, 0.3021], ["H", 0.3333, 0.5, 0.3021], ["H", 0.5, 0.8333, 0.3021], ["H", 0.6667, 0.6667, 0.3021], ["H", 0.6667, 0.1667, 0.3021], ["H", 0.8333, 0.5, 0.3021], ["H", 0.0, 0.8333, 0.3021], ["H", 1.0, 0.3333, 0.3021], ["Ga", 0.0002, 0.499, 0.0061], ["Ga", 0.1758, 0.8445, 0.9987], ["Ga", 0.9949, 0.996, 0.9991], ["Ga", 0.1671, 0.3457, 0.9983], ["Ga", 0.3323, 0.6595, 0.0057], ["Ga", 0.3308, 0.1756, 0.9967], ["Ga", 0.5033, 0.5075, 0.9976], ["Ga", 0.6665, 0.8288, 0.0076], ["Ga", 0.509, 0.9973, 0.999], ["Ga", 0.6637, 0.3282, 0.9963], ["Ga", 0.8404, 0.6692, 0.9984], ["Ga", 0.8362, 0.1686, 0.9992], ["N", 0.169, 0.6705, 0.0112], ["N", 0.3426, 0.0079, 0.0106], ["N", 0.1602, 0.1703, 0.0104], ["N", 0.3373, 0.4982, 0.0135], ["N", 0.4976, 0.8272, 0.0137], ["N", 0.5028, 0.3392, 0.0101], ["N", 0.6747, 0.666, 0.0127], ["N", 0.8308, 0.9993, 0.0129], ["N", 0.6696, 0.168, 0.0116], ["N", 0.8315, 0.4979, 0.0111], ["N", 0.0054, 0.8339, 0.012], ["N", 0.9997, 0.3341, 0.0135], ["Ga", 0.1669, 0.6689, 0.0501], ["Ga", 0.3352, 0.0027, 0.0478], ["Ga", 0.1665, 0.1672, 0.0477], ["Ga", 0.334, 0.4975, 0.0499], ["Ga", 0.4996, 0.8345, 0.0508], ["Ga", 0.5002, 0.3334, 0.0474], ["Ga", 0.6673, 0.6637, 0.0497], ["Ga", 0.8357, 0.0023, 0.0498], ["Ga", 0.6675, 0.1679, 0.0482], ["Ga", 0.8302, 0.4988, 0.0489], ["Ga", 0.0005, 0.8335, 0.0486], ["Ga", 0.0003, 0.3316, 0.0499], ["N", 0.0, 0.5, 0.0611], ["N", 0.1667, 0.8333, 0.0611], ["N", 0.0, 0.0, 0.0611], ["N", 0.1667, 0.3333, 0.0611], ["N", 0.3333, 0.6667, 0.0611], ["N", 0.3333, 0.1667, 0.0611], ["N", 0.5, 0.5, 0.0611], ["N", 0.6667, 0.8333, 0.0611], ["N", 0.5, 0.0, 0.0611], ["N", 0.6667, 0.3333, 0.0611], ["N", 0.8333, 0.6667, 0.0611], ["N", 0.8333, 0.1667, 0.0611], ["Ga", 0.0, 0.5, 0.098], ["Ga", 0.1667, 0.8333, 0.098], ["Ga", 0.0, 0.0, 0.098], ["Ga", 0.1667, 0.3333, 0.098], ["Ga", 0.3333, 0.6667, 0.098], ["Ga", 0.3333, 0.1667, 0.098], ["Ga", 0.5, 0.5, 0.098], ["Ga", 0.6667, 0.8333, 0.098], ["Ga", 0.5, 0.0, 0.098], ["Ga", 0.6667, 0.3333, 0.098], ["Ga", 0.8333, 0.6667, 0.098], ["Ga", 0.8333, 0.1667, 0.098], ["N", 0.1667, 0.6667, 0.1101], ["N", 0.3333, 1.0, 0.1101], ["N", 0.1667, 0.1667, 0.1101], ["N", 0.3333, 0.5, 0.1101], ["N", 0.5, 0.8333, 0.1101], ["N", 0.5, 0.3333, 0.1101], ["N", 0.6667, 0.6667, 0.1101], ["N", 0.8333, 1.0, 0.1101], ["N", 0.6667, 0.1667, 0.1101], ["N", 0.8333, 0.5, 0.1101], ["N", 0.0, 0.8333, 0.1101], ["N", 1.0, 0.3333, 0.1101], ["Ga", 0.1667, 0.6667, 0.147], ["Ga", 0.3333, 1.0, 0.147], ["Ga", 0.1667, 0.1667, 0.147], ["Ga", 0.3333, 0.5, 0.147], ["Ga", 0.5, 0.8333, 0.147], ["Ga", 0.5, 0.3333, 0.147], ["Ga", 0.6667, 0.6667, 0.147], ["Ga", 0.8333, 1.0, 0.147], ["Ga", 0.6667, 0.1667, 0.147], ["Ga", 0.8333, 0.5, 0.147], ["Ga", 0.0, 0.8333, 0.147], ["Ga", 1.0, 0.3333, 0.147], ["N", 0.0, 0.5, 0.1591], ["N", 0.1667, 0.8333, 0.1591], ["N", 0.0, 0.0, 0.1591], ["N", 0.1667, 0.3333, 0.1591], ["N", 0.3333, 0.6667, 0.1591], ["N", 0.3333, 0.1667, 0.1591], ["N", 0.5, 0.5, 0.1591], ["N", 0.6667, 0.8333, 0.1591], ["N", 0.5, 0.0, 0.1591], ["N", 0.6667, 0.3333, 0.1591], ["N", 0.8333, 0.6667, 0.1591], ["N", 0.8333, 0.1667, 0.1591], ["Ga", 0.0, 0.5, 0.1961], ["Ga", 0.1667, 0.8333, 0.1961], ["Ga", 0.0, 0.0, 0.1961], ["Ga", 0.1667, 0.3333, 0.1961], ["Ga", 0.3333, 0.6667, 0.1961], ["Ga", 0.3333, 0.1667, 0.1961], ["Ga", 0.5, 0.5, 0.1961], ["Ga", 0.6667, 0.8333, 0.1961], ["Ga", 0.5, 0.0, 0.1961], ["Ga", 0.6667, 0.3333, 0.1961], ["Ga", 0.8333, 0.6667, 0.1961], ["Ga", 0.8333, 0.1667, 0.1961], ["N", 0.1667, 0.6667, 0.2081], ["N", 0.3333, 1.0, 0.2081], ["N", 0.1667, 0.1667, 0.2081], ["N", 0.3333, 0.5, 0.2081], ["N", 0.5, 0.8333, 0.2081], ["N", 0.5, 0.3333, 0.2081], ["N", 0.6667, 0.6667, 0.2081], ["N", 0.8333, 1.0, 0.2081], ["N", 0.6667, 0.1667, 0.2081], ["N", 0.8333, 0.5, 0.2081], ["N", 0.0, 0.8333, 0.2081], ["N", 1.0, 0.3333, 0.2081], ["H", 0.3333, 1.0, 0.2274], ["H", 0.1667, 0.1667, 0.2274], ["H", 0.3333, 0.5, 0.2274], ["H", 0.5, 0.8333, 0.2274], ["H", 0.6667, 0.6667, 0.2274], ["H", 0.6667, 0.1667, 0.2274], ["H", 0.8333, 0.5, 0.2274], ["H", 0.0, 0.8333, 0.2274], ["H", 1.0, 0.3333, 0.2274], ["O", 0.2538, 0.9122, 0.5668], ["Zr", 0.3485, 0.291, 0.768], ["O", 0.308, 0.4127, 0.7446], ["Sr", 0.1515, 0.3429, 0.6131], ["O", 0.6654, 0.3171, 0.9616], ["O", 0.0177, 0.8388, 0.8666], ["Sr", 0.8168, 0.651, 0.6779], ["Sr", 0.353, 0.5727, 0.9353], ["O", 0.6174, 0.279, 0.5634], ["Sr", 0.5409, 0.6877, 0.588], ["Sr", 0.6974, 0.0412, 0.6405], ["O", 0.185, 0.8566, 0.964], ["Sr", 0.9031, 0.9507, 0.8862], ["Sr", 0.5309, 0.7763, 0.7628], ["O", 0.8149, 0.1765, 0.845], ["O", 0.201, 0.883, 0.828], ["O", 0.8083, 0.4246, 0.8978], ["Sr", 0.6488, 0.5096, 0.9382], ["Sr", 0.5798, 0.5354, 0.7255], ["Sr", 0.1566, 0.1836, 0.7145], ["O", 0.7571, 0.0053, 0.7803], ["O", 0.9322, 0.0852, 0.732], ["Zr", 0.915, 0.6247, 0.8833], ["Sr", 0.9724, 0.9695, 0.7669], ["O", 0.96, 0.9459, 0.8153], ["Sr", 0.6384, 0.0117, 0.884], ["O", 0.0596, 0.981, 0.9204], ["O", 0.8391, 0.6019, 0.7263], ["O", 0.6279, 0.7643, 0.7253], ["Zr", 0.5777, 0.662, 0.8844], ["O", 0.5211, 0.8786, 0.6106], ["Sr", 0.7385, 0.9761, 0.7053], ["O", 0.3161, 0.1878, 0.963], ["Sr", 0.2877, 0.1374, 0.8338], ["O", 0.9332, 0.5183, 0.6819], ["O", 0.685, 0.836, 0.863], ["O", 0.5515, 0.372, 0.7626], ["O", 0.1944, 0.1069, 0.6732], ["O", 0.7096, 0.1466, 0.7315], ["O", 0.8915, 0.2193, 0.6178], ["O", 0.7524, 0.6144, 0.5659], ["O", 0.7751, 0.4825, 0.6088], ["O", 0.9768, 0.6727, 0.7966], ["O", 0.1765, 0.4216, 0.9673], ["Sr", 0.2366, 0.771, 0.7913], ["Sr", 0.0024, 0.1955, 0.8174], ["Sr", 0.7259, 0.3262, 0.702], ["O", 0.0578, 0.2452, 0.7733], ["Zr", 0.2959, 0.3812, 0.8807], ["O", 0.4668, 0.0645, 0.8994], ["Sr", 0.863, 0.3269, 0.938], ["O", 0.1577, 0.3307, 0.8509], ["Sr", 0.9392, 0.4636, 0.8234], ["O", 0.8358, 0.1219, 0.9104], ["O", 0.2963, 0.1979, 0.8775], ["O", 0.102, 0.5229, 0.6151], ["O", 0.8761, 0.1722, 0.9663], ["O", 0.5323, 0.2319, 0.834], ["O", 0.6552, 0.2015, 0.6628], ["O", 0.6816, 0.8726, 0.5637], ["Sr", 0.6282, 0.1114, 0.8142], ["Sr", 0.2426, 0.1293, 0.5815], ["O", 0.0534, 0.5817, 0.8629], ["O", 0.8126, 0.292, 0.7877], ["Sr", 0.2938, 0.7596, 0.8571], ["O", 0.4661, 0.4719, 0.9077], ["O", 0.5382, 0.9637, 0.9667], ["O", 0.0265, 0.6071, 0.5614], ["O", 0.2623, 0.6645, 0.7522], ["Sr", 0.1079, 0.1929, 0.9438], ["Zr", 0.8479, 0.183, 0.7581], ["Sr", 0.6865, 0.8476, 0.8188], ["O", 0.5657, 0.6396, 0.7957], ["Sr", 0.8924, 0.4173, 0.6419], ["O", 0.2211, 0.1038, 0.7533], ["O", 0.9762, 0.8016, 0.642], ["O", 0.0116, 0.9558, 0.5649], ["Sr", 0.7269, 0.9461, 0.946], ["O", 0.0434, 0.7233, 0.914], ["O", 0.1273, 0.284, 0.5681], ["Sr", 0.2206, 0.9696, 0.8933], ["O", 0.4693, 0.4578, 0.5656], ["O", 0.953, 0.9502, 0.9659], ["Zr", 0.1607, 0.4588, 0.7631], ["O", 0.5001, 0.4831, 0.8565], ["O", 0.8566, 0.6594, 0.9639], ["Sr", 0.5604, 0.3071, 0.8778], ["O", 0.4457, 0.829, 0.8179], ["Sr", 0.6048, 0.4661, 0.8177], ["Sr", 0.0625, 0.6219, 0.7175], ["Zr", 0.031, 0.9961, 0.65], ["O", 0.5899, 0.437, 0.6853], ["O", 0.164, 0.3652, 0.9082], ["Zr", 0.607, 0.4158, 0.5863], ["O", 0.5198, 0.5768, 0.966], ["Sr", 0.8939, 0.0562, 0.5853], ["O", 0.7964, 0.1676, 0.562], ["O", 0.8298, 0.5988, 0.843], ["Zr", 0.9907, 0.7919, 0.8285], ["O", 0.0891, 0.0923, 0.6169], ["O", 0.7638, 0.6727, 0.8978], ["Sr", 0.9063, 0.3837, 0.5836], ["O", 0.5716, 0.7846, 0.9126], ["O", 0.9868, 0.4148, 0.7438], ["O", 0.4491, 0.3027, 0.6102], ["O", 0.3674, 0.6063, 0.8735], ["O", 0.8547, 0.9747, 0.6652], ["O", 0.3245, 0.3135, 0.8039], ["Sr", 0.4452, 0.0868, 0.9451], ["Sr", 0.3548, 0.5358, 0.8245], ["Sr", 0.5541, 0.0028, 0.5736], ["O", 0.1577, 0.5173, 0.7992], ["Sr", 0.2542, 0.7351, 0.5963], ["O", 0.3682, 0.6919, 0.5642], ["Sr", 0.4657, 0.2515, 0.6555], ["Sr", 0.9721, 0.3332, 0.8794], ["Zr", 0.0173, 0.8234, 0.9447], ["Sr", 0.9489, 0.7316, 0.5923], ["Sr", 0.8132, 0.4882, 0.7651]]}, "structure_after_r2scan": {"lattice_angstrom": [[9.567, 5.524, 0.0], [-9.567, 5.524, 0.0], [0.0, 0.0, 52.987]], "sites_fractional": [["Ga", 0.0076, 0.5221, 0.53], ["Ga", 0.1682, 0.8297, 0.5359], ["Ga", 0.9995, 0.9865, 0.5313], ["Ga", 0.1606, 0.3303, 0.5344], ["Ga", 0.3354, 0.6663, 0.5308], ["Ga", 0.3346, 0.1684, 0.521], ["Ga", 0.495, 0.4985, 0.5313], ["Ga", 0.6732, 0.8397, 0.5303], ["Ga", 0.4962, 0.9974, 0.5179], ["Ga", 0.6621, 0.3251, 0.5292], ["Ga", 0.8204, 0.6566, 0.5327], ["Ga", 0.8347, 0.169, 0.5292], ["N", 0.1782, 0.678, 0.5173], ["N", 0.3284, 0.998, 0.5158], ["N", 0.1636, 0.1638, 0.5185], ["N", 0.327, 0.4939, 0.5188], ["N", 0.503, 0.833, 0.5165], ["N", 0.502, 0.3363, 0.5166], ["N", 0.661, 0.6665, 0.5181], ["N", 0.8419, 0.0039, 0.5175], ["N", 0.6656, 0.1652, 0.5154], ["N", 0.8266, 0.495, 0.5182], ["N", 0.9975, 0.8193, 0.5192], ["N", 0.0023, 0.3433, 0.5193], ["Ga", 0.1687, 0.6691, 0.4812], ["Ga", 0.3285, 0.9971, 0.4787], ["Ga", 0.162, 0.1667, 0.4807], ["Ga", 0.3316, 0.4982, 0.4819], ["Ga", 0.5004, 0.8282, 0.4796], ["Ga", 0.5031, 0.3371, 0.4797], ["Ga", 0.6667, 0.6666, 0.4815], ["Ga", 0.8346, 0.0001, 0.481], ["Ga", 0.6705, 0.1703, 0.479], ["Ga", 0.8335, 0.5009, 0.4813], ["Ga", 0.9995, 0.8299, 0.4823], ["Ga", 0.0019, 0.3365, 0.482], ["N", 0.0, 0.5, 0.4684], ["N", 0.1667, 0.8333, 0.4684], ["N", 0.0, 0.0, 0.4684], ["N", 0.1667, 0.3333, 0.4684], ["N", 0.3333, 0.6667, 0.4684], ["N", 0.3333, 0.1667, 0.4684], ["N", 0.5, 0.5, 0.4684], ["N", 0.6667, 0.8333, 0.4684], ["N", 0.5, 0.0, 0.4684], ["N", 0.6667, 0.3333, 0.4684], ["N", 0.8333, 0.6667, 0.4684], ["N", 0.8333, 0.1667, 0.4684], ["Ga", 0.0, 0.5, 0.4315], ["Ga", 0.1667, 0.8333, 0.4315], ["Ga", 0.0, 0.0, 0.4315], ["Ga", 0.1667, 0.3333, 0.4315], ["Ga", 0.3333, 0.6667, 0.4315], ["Ga", 0.3333, 0.1667, 0.4315], ["Ga", 0.5, 0.5, 0.4315], ["Ga", 0.6667, 0.8333, 0.4315], ["Ga", 0.5, 0.0, 0.4315], ["Ga", 0.6667, 0.3333, 0.4315], ["Ga", 0.8333, 0.6667, 0.4315], ["Ga", 0.8333, 0.1667, 0.4315], ["N", 0.1667, 0.6667, 0.4194], ["N", 0.3333, 1.0, 0.4194], ["N", 0.1667, 0.1667, 0.4194], ["N", 0.3333, 0.5, 0.4194], ["N", 0.5, 0.8333, 0.4194], ["N", 0.5, 0.3333, 0.4194], ["N", 0.6667, 0.6667, 0.4194], ["N", 0.8333, 1.0, 0.4194], ["N", 0.6667, 0.1667, 0.4194], ["N", 0.8333, 0.5, 0.4194], ["N", 0.0, 0.8333, 0.4194], ["N", 1.0, 0.3333, 0.4194], ["Ga", 0.1667, 0.6667, 0.3825], ["Ga", 0.3333, 1.0, 0.3825], ["Ga", 0.1667, 0.1667, 0.3825], ["Ga", 0.3333, 0.5, 0.3825], ["Ga", 0.5, 0.8333, 0.3825], ["Ga", 0.5, 0.3333, 0.3825], ["Ga", 0.6667, 0.6667, 0.3825], ["Ga", 0.8333, 1.0, 0.3825], ["Ga", 0.6667, 0.1667, 0.3825], ["Ga", 0.8333, 0.5, 0.3825], ["Ga", 0.0, 0.8333, 0.3825], ["Ga", 1.0, 0.3333, 0.3825], ["N", 0.0, 0.5, 0.3704], ["N", 0.1667, 0.8333, 0.3704], ["N", 0.0, 0.0, 0.3704], ["N", 0.1667, 0.3333, 0.3704], ["N", 0.3333, 0.6667, 0.3704], ["N", 0.3333, 0.1667, 0.3704], ["N", 0.5, 0.5, 0.3704], ["N", 0.6667, 0.8333, 0.3704], ["N", 0.5, 0.0, 0.3704], ["N", 0.6667, 0.3333, 0.3704], ["N", 0.8333, 0.6667, 0.3704], ["N", 0.8333, 0.1667, 0.3704], ["Ga", 0.0, 0.5, 0.3335], ["Ga", 0.1667, 0.8333, 0.3335], ["Ga", 0.0, 0.0, 0.3335], ["Ga", 0.1667, 0.3333, 0.3335], ["Ga", 0.3333, 0.6667, 0.3335], ["Ga", 0.3333, 0.1667, 0.3335], ["Ga", 0.5, 0.5, 0.3335], ["Ga", 0.6667, 0.8333, 0.3335], ["Ga", 0.5, 0.0, 0.3335], ["Ga", 0.6667, 0.3333, 0.3335], ["Ga", 0.8333, 0.6667, 0.3335], ["Ga", 0.8333, 0.1667, 0.3335], ["N", 0.1667, 0.6667, 0.3214], ["N", 0.3333, 1.0, 0.3214], ["N", 0.1667, 0.1667, 0.3214], ["N", 0.3333, 0.5, 0.3214], ["N", 0.5, 0.8333, 0.3214], ["N", 0.5, 0.3333, 0.3214], ["N", 0.6667, 0.6667, 0.3214], ["N", 0.8333, 1.0, 0.3214], ["N", 0.6667, 0.1667, 0.3214], ["N", 0.8333, 0.5, 0.3214], ["N", 0.0, 0.8333, 0.3214], ["N", 1.0, 0.3333, 0.3214], ["H", 0.3333, 1.0, 0.3021], ["H", 0.1667, 0.1667, 0.3021], ["H", 0.3333, 0.5, 0.3021], ["H", 0.5, 0.8333, 0.3021], ["H", 0.6667, 0.6667, 0.3021], ["H", 0.6667, 0.1667, 0.3021], ["H", 0.8333, 0.5, 0.3021], ["H", 0.0, 0.8333, 0.3021], ["H", 1.0, 0.3333, 0.3021], ["Ga", 0.0093, 0.5024, 0.0035], ["Ga", 0.1743, 0.8437, 0.9992], ["Ga", 0.9905, 0.9932, 0.999], ["Ga", 0.1676, 0.351, 0.0009], ["Ga", 0.3185, 0.6444, 0.0002], ["Ga", 0.3289, 0.1767, 0.997], ["Ga", 0.502, 0.5072, 0.9983], ["Ga", 0.6608, 0.8248, 0.0068], ["Ga", 0.5068, 0.995, 0.9987], ["Ga", 0.6628, 0.3272, 0.9967], ["Ga", 0.8398, 0.6667, 0.9987], ["Ga", 0.8372, 0.169, 0.9993], ["N", 0.1696, 0.6749, 0.0123], ["N", 0.3417, 0.0096, 0.0104], ["N", 0.157, 0.1701, 0.0102], ["N", 0.3395, 0.4974, 0.0146], ["N", 0.4893, 0.8193, 0.012], ["N", 0.5021, 0.3383, 0.0104], ["N", 0.6746, 0.6652, 0.0127], ["N", 0.8267, 0.9969, 0.0126], ["N", 0.6688, 0.1661, 0.0115], ["N", 0.8351, 0.496, 0.0104], ["N", 0.0037, 0.834, 0.0121], ["N", 0.9977, 0.3337, 0.014], ["Ga", 0.1677, 0.6691, 0.0494], ["Ga", 0.3351, 0.0026, 0.0477], ["Ga", 0.1659, 0.1675, 0.0478], ["Ga", 0.3347, 0.4996, 0.0501], ["Ga", 0.4966, 0.8319, 0.0493], ["Ga", 0.5001, 0.3339, 0.0475], ["Ga", 0.6675, 0.6641, 0.0495], ["Ga", 0.8345, 0.0016, 0.0494], ["Ga", 0.6672, 0.1674, 0.0481], ["Ga", 0.8319, 0.4985, 0.0482], ["Ga", 0.0005, 0.8333, 0.0486], ["Ga", 0.9996, 0.3325, 0.0501], ["N", 0.0, 0.5, 0.0611], ["N", 0.1667, 0.8333, 0.0611], ["N", 0.0, 0.0, 0.0611], ["N", 0.1667, 0.3333, 0.0611], ["N", 0.3333, 0.6667, 0.0611], ["N", 0.3333, 0.1667, 0.0611], ["N", 0.5, 0.5, 0.0611], ["N", 0.6667, 0.8333, 0.0611], ["N", 0.5, 0.0, 0.0611], ["N", 0.6667, 0.3333, 0.0611], ["N", 0.8333, 0.6667, 0.0611], ["N", 0.8333, 0.1667, 0.0611], ["Ga", 0.0, 0.5, 0.098], ["Ga", 0.1667, 0.8333, 0.098], ["Ga", 0.0, 0.0, 0.098], ["Ga", 0.1667, 0.3333, 0.098], ["Ga", 0.3333, 0.6667, 0.098], ["Ga", 0.3333, 0.1667, 0.098], ["Ga", 0.5, 0.5, 0.098], ["Ga", 0.6667, 0.8333, 0.098], ["Ga", 0.5, 0.0, 0.098], ["Ga", 0.6667, 0.3333, 0.098], ["Ga", 0.8333, 0.6667, 0.098], ["Ga", 0.8333, 0.1667, 0.098], ["N", 0.1667, 0.6667, 0.1101], ["N", 0.3333, 1.0, 0.1101], ["N", 0.1667, 0.1667, 0.1101], ["N", 0.3333, 0.5, 0.1101], ["N", 0.5, 0.8333, 0.1101], ["N", 0.5, 0.3333, 0.1101], ["N", 0.6667, 0.6667, 0.1101], ["N", 0.8333, 1.0, 0.1101], ["N", 0.6667, 0.1667, 0.1101], ["N", 0.8333, 0.5, 0.1101], ["N", 0.0, 0.8333, 0.1101], ["N", 1.0, 0.3333, 0.1101], ["Ga", 0.1667, 0.6667, 0.147], ["Ga", 0.3333, 1.0, 0.147], ["Ga", 0.1667, 0.1667, 0.147], ["Ga", 0.3333, 0.5, 0.147], ["Ga", 0.5, 0.8333, 0.147], ["Ga", 0.5, 0.3333, 0.147], ["Ga", 0.6667, 0.6667, 0.147], ["Ga", 0.8333, 1.0, 0.147], ["Ga", 0.6667, 0.1667, 0.147], ["Ga", 0.8333, 0.5, 0.147], ["Ga", 0.0, 0.8333, 0.147], ["Ga", 1.0, 0.3333, 0.147], ["N", 0.0, 0.5, 0.1591], ["N", 0.1667, 0.8333, 0.1591], ["N", 0.0, 0.0, 0.1591], ["N", 0.1667, 0.3333, 0.1591], ["N", 0.3333, 0.6667, 0.1591], ["N", 0.3333, 0.1667, 0.1591], ["N", 0.5, 0.5, 0.1591], ["N", 0.6667, 0.8333, 0.1591], ["N", 0.5, 0.0, 0.1591], ["N", 0.6667, 0.3333, 0.1591], ["N", 0.8333, 0.6667, 0.1591], ["N", 0.8333, 0.1667, 0.1591], ["Ga", 0.0, 0.5, 0.1961], ["Ga", 0.1667, 0.8333, 0.1961], ["Ga", 0.0, 0.0, 0.1961], ["Ga", 0.1667, 0.3333, 0.1961], ["Ga", 0.3333, 0.6667, 0.1961], ["Ga", 0.3333, 0.1667, 0.1961], ["Ga", 0.5, 0.5, 0.1961], ["Ga", 0.6667, 0.8333, 0.1961], ["Ga", 0.5, 0.0, 0.1961], ["Ga", 0.6667, 0.3333, 0.1961], ["Ga", 0.8333, 0.6667, 0.1961], ["Ga", 0.8333, 0.1667, 0.1961], ["N", 0.1667, 0.6667, 0.2081], ["N", 0.3333, 1.0, 0.2081], ["N", 0.1667, 0.1667, 0.2081], ["N", 0.3333, 0.5, 0.2081], ["N", 0.5, 0.8333, 0.2081], ["N", 0.5, 0.3333, 0.2081], ["N", 0.6667, 0.6667, 0.2081], ["N", 0.8333, 1.0, 0.2081], ["N", 0.6667, 0.1667, 0.2081], ["N", 0.8333, 0.5, 0.2081], ["N", 0.0, 0.8333, 0.2081], ["N", 1.0, 0.3333, 0.2081], ["H", 0.3333, 1.0, 0.2274], ["H", 0.1667, 0.1667, 0.2274], ["H", 0.3333, 0.5, 0.2274], ["H", 0.5, 0.8333, 0.2274], ["H", 0.6667, 0.6667, 0.2274], ["H", 0.6667, 0.1667, 0.2274], ["H", 0.8333, 0.5, 0.2274], ["H", 0.0, 0.8333, 0.2274], ["H", 1.0, 0.3333, 0.2274], ["O", 0.2534, 0.9126, 0.5667], ["Zr", 0.3368, 0.284, 0.7684], ["O", 0.2878, 0.4007, 0.7455], ["Sr", 0.149, 0.3413, 0.6137], ["O", 0.6532, 0.3141, 0.962], ["O", 0.0026, 0.8307, 0.8674], ["Sr", 0.8195, 0.6465, 0.6788], ["Sr", 0.3478, 0.5811, 0.9344], ["O", 0.6169, 0.2783, 0.5633], ["Sr", 0.5372, 0.6867, 0.5883], ["Sr", 0.6952, 0.0416, 0.6409], ["O", 0.1804, 0.8582, 0.9642], ["Sr", 0.8854, 0.9365, 0.8873], ["Sr", 0.51, 0.7613, 0.7629], ["O", 0.8033, 0.1829, 0.8451], ["O", 0.1829, 0.8745, 0.8285], ["O", 0.7919, 0.4189, 0.8985], ["Sr", 0.6372, 0.5085, 0.9388], ["Sr", 0.5711, 0.5285, 0.7249], ["Sr", 0.1411, 0.1763, 0.7153], ["O", 0.7345, 0.9935, 0.7805], ["O", 0.9166, 0.0743, 0.7328], ["Zr", 0.8994, 0.6173, 0.8836], ["Sr", 0.9576, 0.965, 0.768], ["O", 0.9423, 0.9366, 0.8164], ["Sr", 0.6236, 0.0026, 0.8846], ["O", 0.0522, 0.9761, 0.9206], ["O", 0.8318, 0.5956, 0.7259], ["O", 0.608, 0.7525, 0.7253], ["Zr", 0.5644, 0.6551, 0.8846], ["O", 0.5179, 0.8768, 0.6106], ["Sr", 0.7264, 0.9658, 0.7058], ["O", 0.3087, 0.1938, 0.9635], ["Sr", 0.2715, 0.1304, 0.8343], ["O", 0.9341, 0.5122, 0.6822], ["O", 0.6698, 0.8281, 0.863], ["O", 0.5385, 0.3663, 0.7623], ["O", 0.1885, 0.1088, 0.6736], ["O", 0.6946, 0.1359, 0.7309], ["O", 0.8896, 0.218, 0.6178], ["O", 0.7541, 0.6158, 0.5658], ["O", 0.7756, 0.4831, 0.6084], ["O", 0.9551, 0.6608, 0.7979], ["O", 0.186, 0.4989, 0.976], ["Sr", 0.2159, 0.7558, 0.7925], ["Sr", 0.9893, 0.1894, 0.8188], ["Sr", 0.7238, 0.3226, 0.7021], ["O", 0.0339, 0.2317, 0.7745], ["Zr", 0.2841, 0.3768, 0.8819], ["O", 0.4556, 0.0603, 0.8997], ["Sr", 0.8405, 0.318, 0.9376], ["O", 0.1444, 0.3251, 0.8527], ["Sr", 0.9142, 0.4482, 0.8246], ["O", 0.8228, 0.1153, 0.9107], ["O", 0.2844, 0.1937, 0.8783], ["O", 0.1006, 0.5219, 0.6151], ["O", 0.8902, 0.1854, 0.9666], ["O", 0.5159, 0.2246, 0.8344], ["O", 0.6554, 0.2054, 0.662], ["O", 0.679, 0.8719, 0.5638], ["Sr", 0.6114, 0.1033, 0.8144], ["Sr", 0.2414, 0.1305, 0.5818], ["O", 0.0359, 0.5722, 0.8635], ["O", 0.7896, 0.2806, 0.7875], ["Sr", 0.2759, 0.7484, 0.8577], ["O", 0.4554, 0.4691, 0.9086], ["O", 0.5387, 0.9731, 0.9659], ["O", 0.0264, 0.6077, 0.5612], ["O", 0.2419, 0.6501, 0.7535], ["Sr", 0.0978, 0.1808, 0.9433], ["Zr", 0.8275, 0.1718, 0.7585], ["Sr", 0.6677, 0.8371, 0.8187], ["O", 0.5459, 0.6275, 0.7963], ["Sr", 0.8893, 0.4153, 0.6421], ["O", 0.208, 0.097, 0.754], ["O", 0.9728, 0.802, 0.6418], ["O", 0.0115, 0.9573, 0.5648], ["Sr", 0.721, 0.9461, 0.9462], ["O", 0.033, 0.7164, 0.9144], ["O", 0.1283, 0.2845, 0.5681], ["Sr", 0.2093, 0.9637, 0.8929], ["O", 0.4714, 0.4608, 0.5652], ["O", 0.9449, 0.9462, 0.9659], ["Zr", 0.1398, 0.4434, 0.7643], ["O", 0.4829, 0.4781, 0.8573], ["O", 0.8488, 0.6561, 0.964], ["Sr", 0.5464, 0.2989, 0.8783], ["O", 0.4241, 0.8114, 0.8189], ["Sr", 0.5893, 0.4592, 0.8185], ["Sr", 0.0579, 0.6138, 0.7186], ["Zr", 0.028, 0.9962, 0.6502], ["O", 0.593, 0.4389, 0.6845], ["O", 0.1547, 0.3631, 0.9104], ["Zr", 0.6083, 0.4175, 0.5859], ["O", 0.5069, 0.577, 0.9669], ["Sr", 0.8924, 0.055, 0.5857], ["O", 0.7979, 0.1683, 0.5621], ["O", 0.8117, 0.5897, 0.8448], ["Zr", 0.9734, 0.7828, 0.8293], ["O", 0.0877, 0.092, 0.617], ["O", 0.7528, 0.6709, 0.8987], ["Sr", 0.9079, 0.3846, 0.5839], ["O", 0.5643, 0.7819, 0.9131], ["O", 0.9687, 0.4019, 0.7443], ["O", 0.45, 0.309, 0.6099], ["O", 0.3534, 0.6022, 0.8761], ["O", 0.8532, 0.9776, 0.6652], ["O", 0.3085, 0.306, 0.8042], ["Sr", 0.4312, 0.0847, 0.9453], ["Sr", 0.3376, 0.5276, 0.8249], ["Sr", 0.5545, 0.0041, 0.5738], ["O", 0.1348, 0.5018, 0.8003], ["Sr", 0.2533, 0.7354, 0.5966], ["O", 0.3661, 0.6917, 0.5642], ["Sr", 0.466, 0.2548, 0.6554], ["Sr", 0.9605, 0.3275, 0.8804], ["Zr", 0.0104, 0.8172, 0.9449], ["Sr", 0.9489, 0.7318, 0.5925], ["Sr", 0.7989, 0.4803, 0.7653]]}, "definitions": "The barrier for holes is the channel's valence edge less the insulator's, and that for electrons is the insulator's conduction edge less the channel's. By our own rule, the glass's valence edge passes over one filled level for every 20 anions, which in oxides usually puts it 0.2 to 0.7 eV under the highest, and with nitrogen can put it further. Its conduction edge passes over up to as many empty levels that are spread over fewer than ten atoms.", "run_times": ["r²SCAN and HSE06 on the channel's crystal (4 atoms): 11 s on 16 vCPUs (Intel Xeon).", "melt, quench and vibrations of the glass with PET-MAD, 6 runs (99 atoms): 1,773 to 1,857 s each on 4 vCPUs (AMD EPYC).", "r²SCAN relaxation of the glass in the DFT code, 6 runs (99 atoms): 308 to 1,218 s each on 16 vCPUs (AMD EPYC, Intel Xeon).", "levels of the glass in the DFT code, once with HSE06 and twice with dielectric-dependent PBE0, 6 runs (99 atoms): 259 to 737 s each on 16 vCPUs (AMD EPYC, Intel Xeon).", "melt and quench of the insulator on the channel with PET-MAD, 10 runs (287 atoms): 1,394 to 1,712 s each on 16 vCPUs (AMD EPYC).", "r²SCAN relaxation of the stack in the DFT code, 10 runs (377 atoms): 481 to 1,239 s each on 16 vCPUs (AMD EPYC, Intel Xeon)."]}